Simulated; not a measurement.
{"formula": "C4H6HgN8", "space_group": "I4_1/a", "property": "band gap under pressure", "method": {"name": "r²SCAN+rVV10, from cells of slightly less and more volume with the shape and atoms relaxed, at 0 K", "program": "dft", "known_error": "In our tests of r²SCAN on nine mostly stiff crystals without moments, the gap's dE/d ln V was on average 1.0 eV from the measured one and its dE/dP 7 meV per GPa, though a soft crystal's error per GPa can be many times that."}, "notes": ["The slopes leave out spin–orbit coupling, which can change them.", "The remaining notes are on the crystal's structure and ground state.", "The gap in r²SCAN+rVV10 is typically 20 to 30% too narrow, by our tests."], "caution": "Some of these results are doubtful; see the notes after them.", "structure": {"origin_choice": 2, "cell": {"a": 11.576, "c": 12.127}, "sites": [["Hg", "4a", 0, 0.25, 0.125], ["Hg", "4b", 0, 0.25, 0.625], ["C", "16f", 0.015, 0.0126, 0.2748], ["C", "16f", 0.1019, 0.0557, 0.3536], ["N", "16f", 0.0291, 0.4282, 0.1907], ["N", "16f", 0.0318, 0.0927, 0.7268], ["N", "16f", 0.1028, -0.0016, 0.8633], ["N", "16f", 0.1046, 0.0971, 0.8139], ["H", "16f", 0.1095, 0.1491, 0.3457], ["H", "16f", 0.0772, 0.0343, 0.4379], ["H", "16f", 0.1865, 0.0177, 0.3372]], "relaxed_in": "r²SCAN+rVV10", "starting_structure": "a measured one from the Crystallography Open Database"}, "values": {"gap_slope_with_pressure_meV_per_GPa": -70.4, "gap_slope_with_log_volume_eV": 1.34, "least_direct_gap_slope_with_log_volume_eV": 1.9, "hydrostatic_bulk_modulus_GPa": 19.0}, "ground_state": {"method": "r²SCAN+rVV10", "program": "dft", "energy_above_hull_meV_per_atom": 317, "band_gap_eV": 4.14, "band_gap_with_spin_orbit_eV": 4.1, "magnetic_order": "none"}, "notes_on_the_results": {"notes": ["With 2% less and more volume (steps of 0.02 in ln V), and the shape and atoms relaxed, the pressure changes by +0.40 and −0.36 GPa, which is a bulk modulus of 19.0 GPa. Each 1% of volume changes a by −0.15% and c by 1.30%.", "The r²SCAN+rVV10 gap changes by −30 meV when squeezed and by +23 meV when stretched, so dE/d ln V is 1.34 eV and dE/dP is −70.4 meV per GPa.", "The least direct gap changes by −42 meV when squeezed and by +34 meV when stretched, so its dE/d ln V is 1.90 eV and its dE/dP is −100.1 meV per GPa.", "Its elastic constants didn't settle whether the structure is mechanically stable, and these results are for it with its symmetry kept.", "The remaining notes are on the crystal's structure and ground state.", "Its cell's c ends 8% shorter than in the measured structure from which it began, which is beyond the usual error."]}, "run_times": {"this_property": ["r²SCAN+rVV10 relaxation in a fixed cell, 5 runs (76 atoms, 4×4×4 k-mesh): from 41 s (4 steps) to 98 s (8 steps) on 16 vCPUs (Intel Xeon), summing to 5.6 min.", "r²SCAN+rVV10 single point with band energies, 3 runs (76 atoms, 16 k-points, bands at 29 k-points): 15 to 23 s each on 16 vCPUs (Intel Xeon), summing to 61 s.", "Together these used 1.8 vCPU-hours."]}}